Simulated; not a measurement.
{"formula": "Ca2ThNpN4", "space_group": "P2/m", "property": "effective masses", "method": {"name": "r²SCAN without spin–orbit coupling or phonons, as the bare bands' conductivity masses, averaged over each edge's carriers at 300 K", "program": "The DFT code and BoltzTraP2 26.3.1", "known_error": "We have no test on magnets or on f bands, whose masses depend strongly on the functional."}, "notes": ["A carrier's mass is the harmonic mean over directions.", "The distance to the next band is the least at one k-point, among the states within 0.1 eV of the edge.", "The moments are held in their order, which a real crystal may have lost at 300 K. Another order, even of nearly the same energy, can halve or double a heavy mass.", "Values are capped at 50 mₑ. A heavier mass is only rough, and the interpolation's noise can make it far too light.", "In reality an actinide's 5f bands are much changed by spin–orbit coupling and by correlation, which are left out, so the figures for any edge that is made of them are only a rough guide.", "The remaining notes are on the crystal's structure and ground state.", "A partly filled 5f shell has several states in r²SCAN, and a calculation can end in one that is up to 0.1 eV per atom above the lowest, with another gap and another ranking of the magnetic orders.", "The ground state's moments on neptunium are the spins alone, without the orbital moments that spin–orbit coupling brings. The real moments on neptunium, and their order, may be quite different, or they may vanish.", "r²SCAN puts the filled 5f levels of neptunium too high and the empty ones too low, so the real gap may be much wider than r²SCAN's. Spin–orbit coupling, which is left out, splits the 5f bands of neptunium, and may change the band gap markedly.", "r²SCAN can choose the wrong magnetic order, or give one to a crystal that really has none."], "caution": "Some of these results are doubtful; see the notes after them.", "structure": {"cell": {"a": 6.112, "b": 3.598, "c": 6.222, "beta": 109.9}, "sites": [["Ca", "1a", 0, 0, 0], ["Ca", "1f", 0, 0.5, 0.5], ["Th", "1e", 0.5, 0.5, 0], ["Np", "1g", 0.5, 0, 0.5], ["N", "2m", 0.2769, 0, 0.7515], ["N", "2n", 0.2789, 0.5, 0.2677]], "relaxed_in": "r²SCAN", "starting_structure": "a calculated one from the Alexandria database"}, "values": {"electron_mass_mₑ": 0.53, "electron_masses_by_direction_mₑ": {"at 9° from [10−1]": 0.39, "at 10° from [101]": 0.62, "along b": 0.7}, "electron_density_of_states_mass_mₑ": 0.68, "effective_density_of_conduction_states_at_300_K_per_cm3": 1.4e+19, "distance_to_the_next_conduction_band_of_its_spin_eV": 0.0, "hole_mass_mₑ": 0.81, "hole_masses_by_direction_mₑ": {"along c": 0.48, "along b": 0.63, "normal to the bc plane": "over 50"}, "hole_density_of_states_mass_mₑ": 1.4, "effective_density_of_valence_states_at_300_K_per_cm3": 4.1e+19, "distance_to_the_next_valence_band_of_its_spin_eV": 0.49}, "ground_state": {"method": "r²SCAN", "program": "dft", "energy_above_hull_meV_per_atom": 26, "magnetic_order": "antiferromagnetic", "kind_of_order_is_decided_in_this_method": false}, "notes_on_the_results": {"notes": ["Holes: 0.48 mₑ along c, 0.63 along b and 120 normal to the bc plane, with a harmonic mean of 0.81. Their density-of-states mass, with all bands and valleys, is 1.39 mₑ. At the edge's own wavevector, the next band of its spin lies 0.60 eV lower. Among the states within 0.1 eV of the edge, that vertical distance falls to about 0.49 eV.", "The gap of these bands, 0.31 eV, is well under HSE06's, 1.17, so their edges may be other states than the real ones, or have other shapes.", "The magnetic cell is twice as large as the crystal's primitive cell. That folds the bands, so the next band can be the same one, brought from another wavevector.", "The remaining notes are on the crystal's structure and ground state.", "The magnetic order is undecided, since the lowest states are too close to rank with confidence.", "The gap depends on the order: in r²SCAN and on the same k-points, another state, with a net moment of 3.0 μB per formula unit, has a gap that is 0.15 eV narrower."]}, "run_times": {"this_property": ["r²SCAN single point with band energies, 6 runs (16 atoms, 162 k-points, spin-polarised): from 83 s (bands at 224 k-points) to 4.3 min (bands at 254 k-points) on 16 vCPUs, summing to 17 min.", "BoltzTraP2, band interpolation and Boltzmann transport (16 atoms, 6 bands, 643 irreducible k-points): 31 s on 4 vCPUs (AMD EPYC).", "Together these used 4.6 vCPU-hours."]}}